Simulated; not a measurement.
{"formula": "Ca6ZnIn", "space_group": "I4/mmm", "property": "Bader charges", "method": {"name": "r²SCAN, with Bader's analysis of the density", "program": "our DFT code", "known_error": "In our tests on over 100 crystals, our DFT code's and VASP's mean charges of an element differed by 0.01 e in the median, and by about 0.3 e at most, in perchlorates, where our DFT code's match a calculation with all the electrons."}, "notes": ["Sites are numbered by element in the order of the structure's list, and are given only where an element's atoms differ by 0.05 e or more.", "A Bader charge is not an oxidation state: in a salt it's usually smaller, and in an alloy it also counts how the atoms share the space.", "Our own script averages the atoms' charges, and gives any maximum of the density on a bond between two like atoms of a non-metal or metalloid to those atoms.", "Electrons between the atoms, as in an electride, count as an atom's unless the density has a maximum there."], "values": {"mean_charges_e": {"Ca": 0.7, "Zn": -1.82, "In": -2.38}, "charges_of_unlike_sites_e": {"Ca1": -0.24, "Ca2": 1.17}, "mean_basin_volumes_Å3": {"Ca": 29.0, "Zn": 46.8, "In": 56.5}}, "structure": {"cell": {"a": 5.418, "c": 18.905}, "sites": [["Ca", "4e", 0, 0, 0.2509], ["Ca", "8g", 0, 0.5, 0.0952], ["Zn", "2a", 0, 0, 0], ["In", "2b", 0, 0, 0.5]], "relaxed_in": "r²SCAN", "starting_structure": "a calculated one from the Alexandria database"}, "ground_state": {"method": "r²SCAN", "program": "our DFT code", "energy_above_hull_meV_per_atom": 44, "magnetic_order": "none"}, "run_times": {"this_property": ["Our DFT code, r²SCAN single point with Bader charges (8 atoms, 392 k-points): 23 s on 4 vCPUs (AMD EPYC)."]}}